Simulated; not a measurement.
{"formula": "HgSe", "space_group": "P3_221", "property": "Seebeck coefficient against doping and temperature", "of": {"carriers": "electrons"}, "method": {"name": "Boltzmann equation at a constant relaxation time, on r²SCAN's bands with spin–orbit coupling and without rVV10", "program": "The DFT code and BoltzTraP2 26.3.1", "known_error": "In our only tests with gaps over 1 eV in r²SCAN, on three oxides and TiCoSb, whose gaps reach 2.2 eV, it fell short of all 14 measured coefficients, typically by a third. Our checks add no k-points between the lines that a note describes, so a value can occasionally be off by several times what they show, above all where many bands cross near an edge, as in a supercell."}, "notes": ["Each mass is that of one parabolic band with as many electrons and the same conductivity or Seebeck coefficient. Those are of the electrons alone, and count the undoped crystal's own among them.", "The values without an axis are for grains of all orientations side by side.", "While one sign of carrier conducts, the coefficient depends on how the relaxation time changes with energy, and not on its length. The second set of values has scattering in proportion to the density of states, which in doped crystals missed measurements by more, nearly always falling short, and sometimes had the wrong sign.", "Doping only moves the Fermi level in the static crystal's bands, which is crude at 10²¹ per cm³. Phonon drag and polarons are left out, and whether the crystal can be so doped or so heated isn't calculated.", "The remaining notes are on the crystal's structure and ground state.", "Without spin–orbit coupling, a narrow gap in r²SCAN+rVV10 of a compound of Sb, Te, Hg or Tl can be too wide as well as too narrow."], "caution": "Some of these results are doubtful; see the notes after them.", "values": {"net_doping_per_cm3": [1e+18, 1e+19, 1e+20, 1e+21], "seebeck_coefficient_microvolt_per_K": {"300 K": [-422, -227, -64, null], "600 K": [-498, -300, -117, null], "900 K": [-525, -351, -167, null]}, "seebeck_coefficient_with_scattering_by_density_of_states_microvolt_per_K": {"300 K": [-399, -206, -52, null], "600 K": [-472, -276, -91, null], "900 K": [-503, -311, -116, null]}, "seebeck_coefficient_by_axis_microvolt_per_K": {"a": {"300 K": [-431, -235, -68, null], "600 K": [-505, -308, -121, null], "900 K": [-520, -357, -170, null]}, "c": {"300 K": [-414, -219, -60, null], "600 K": [-489, -292, -112, null], "900 K": [-531, -344, -164, null]}}, "conductivity_over_relaxation_time_1e18_per_ohm_m_s": {"300 K": [0.057, 0.59, 6.8, null], "600 K": [0.063, 0.63, 6.8, null], "900 K": [0.07, 0.66, 6.8, null]}, "conductivity_over_relaxation_time_by_axis_1e18_per_ohm_m_s": {"a": {"300 K": [0.043, 0.45, 5.7, null], "600 K": [0.05, 0.51, 5.8, null], "900 K": [0.058, 0.55, 5.8, null]}, "c": {"300 K": [0.086, 0.87, 8.9, null], "600 K": [0.088, 0.88, 8.9, null], "900 K": [0.093, 0.88, 8.8, null]}}, "undoped_seebeck_coefficient_microvolt_per_K": {"600 K": -477, "900 K": -343}, "undoped_seebeck_coefficient_with_scattering_by_density_of_states_microvolt_per_K": {"600 K": -882, "900 K": -603}, "undoped_seebeck_coefficient_by_axis_microvolt_per_K": {"a": {"600 K": -278, "900 K": -219}, "c": {"600 K": -790, "900 K": -541}}, "undoped_conductivity_over_relaxation_time_1e18_per_ohm_m_s": {"600 K": 0.0004, "900 K": 0.019}, "undoped_conductivity_over_relaxation_time_by_axis_1e18_per_ohm_m_s": {"a": {"600 K": 0.00036, "900 K": 0.018}, "c": {"600 K": 0.00046, "900 K": 0.022}}, "undoped_carriers_of_each_sign_per_cm3": {"600 K": 4900000000000000.0, "900 K": 2.3e+17}, "fermi_level_above_the_conduction_band_bottom_eV": {"300 K": [-0.06, 0.0, 0.15, null], "600 K": [-0.17, -0.05, 0.14, null], "900 K": [-0.3, -0.12, 0.12, null]}, "conductivity_mass_in_electron_masses": {"300 K": [0.49, 0.48, 0.42, null], "600 K": [0.45, 0.44, 0.41, null], "900 K": [0.43, 0.43, 0.41, null]}, "seebeck_mass_in_electron_masses": {"300 K": [0.58, 0.56, 0.47, null], "600 K": [0.52, 0.51, 0.47, null], "900 K": [0.51, 0.51, 0.52, null]}, "highest_power_factor_over_relaxation_time_1e10_W_per_m_K2_s": {"300 K": 6.2, "600 K": 21, "900 K": 42}, "doping_at_that_power_factor_per_cm3": {"300 K": 7e+20, "600 K": 7e+20, "900 K": 8e+20}, "seebeck_coefficient_at_that_power_factor_microvolt_per_K": {"300 K": -37, "600 K": -68, "900 K": -91}, "with_a_coefficient_of_at_least_100_microvolt_per_K": {"highest_power_factor_over_relaxation_time_1e10_W_per_m_K2_s": {"300 K": 3.6, "600 K": 9.5, "900 K": 38}, "doping_at_that_power_factor_per_cm3": {"300 K": 3e+19, "600 K": 8e+19, "900 K": 6e+20}, "seebeck_coefficient_at_that_power_factor_microvolt_per_K": {"300 K": -142, "600 K": -136, "900 K": -100}}, "gap_of_these_bands_eV": 1.03}, "structure": {"cell": {"a": 4.299, "c": 9.793}, "sites": [["Hg", "3a", 0.3041, 0, "2/3"], ["Se", "3b", 0.4857, 0, "1/6"]], "relaxed_in": "r²SCAN+rVV10", "starting_structure": "a calculated one from the Materials Project"}, "ground_state": {"method": "r²SCAN+rVV10", "program": "dft", "energy_above_hull_meV_per_atom": 0, "magnetic_order": "none"}, "notes_on_the_results": {"notes": ["The undoped crystal's own electrons and holes change the coefficient by 10 μV/K or more up to 10¹⁸ per cm³ at 900 K, and the second set's often at heavier doping and lower temperature too. Those values hang on the gap, and on giving electrons and holes the same relaxation time. r²SCAN usually makes a gap too narrow. HSE06 gives these bands a gap of 1.40 eV.", "The bands have a gap of 1.03 eV, against a gap of 1.05 eV without spin–orbit coupling.", "Within 0.3 eV of their bottom, the conduction bands have minima at Γ (one valley).", "The sums count the calculated bands' states within 1.2 eV of the band edges, with BoltzTraP2's limit on the Fermi function's argument (fd._FD_XMAX) set to 60. For the second set, our script finds the mean squared velocity at each energy in bins of 0.005 meV, on up to eight randomly shifted k-meshes.", "BoltzTraP2 interpolated the bands from 435 k-points that symmetry leaves distinct, and misses further points near the edges by about 1 meV. The crystal's lattice planes lie up to 9.8 Å apart, so each k-point near a band edge was put on a line of 12 across the zone, at right angles to those planes. As a check, the sums were repeated with lines of half as many, and with a Fourier series that is smoother from one line to the next, each time with other random shifts. That changes the given tables of Seebeck coefficients and conductivities by 5% or less, with a coefficient's size taken as at least 86 μV/K and at most 500.", "The undoped values hang on the gap, and the coefficient above all on the assumption that electrons and holes have the same relaxation time. At 600 K they hold only for a perfect crystal, since a real one's defects can outnumber so few carriers. At 300 K so few carriers cross the gap that they aren't given.", "A null Seebeck coefficient at one doping is where the Fermi level would lie over 0.5 eV beyond the gap, which wasn't calculated.", "The highest power factor is sought among the dopings of 10¹⁷ to 10²¹ per cm³ that give the coefficient the carriers' own sign, and leave the Fermi level within 0.5 eV of the gap. At 300, 600 and 900 K it is still rising at one of those limits. At 300, 600 and 900 K its coefficient is under 100 μV/K in size, so the carriers' own conduction of heat would leave a poor thermoelectric."]}, "run_times": {"this_property": ["r²SCAN single point, 2 runs (6 atoms): 6 s (81 k-points) and 8 s (243 k-points) on 4 vCPUs.", "r²SCAN single point with band energies, 4 runs (6 atoms, 81 k-points): from 3 s (bands at 19 k-points) to 16 s (bands at 69 k-points) on 4 vCPUs, summing to 34 s.", "r²SCAN+SOC single point with band energies, 4 runs (6 atoms, 81 k-points): from 22 s (bands at 31 k-points) to 2.4 min (bands at 139 k-points) on 4 vCPUs, summing to 5.5 min.", "r²SCAN+SOC single point with band energies (6 atoms, 81 k-points, bands at 101 k-points): 23 s on 16 vCPUs (AMD EPYC).", "BoltzTraP2, band interpolation and Boltzmann transport, 3 runs (6 atoms, 12 bands): from 12 s (435 irreducible k-points) to 17 s (285 irreducible k-points) on 4 vCPUs (AMD EPYC), summing to 43 s.", "BoltzTraP2, band interpolation and search for valleys (6 atoms, 12 bands, 162 irreducible k-points): 3 s on 4 vCPUs (AMD EPYC).", "Together these used 34 vCPU-minutes."]}}